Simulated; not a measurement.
{"formula": "YWN3", "space_group": "R3c", "property": "electronic permittivity and Born charges", "method": {"name": "HSE06 perturbation theory, with the ions held, on the structure from r²SCAN", "program": "dft", "known_error": "In our tests of HSE06 on 19 crystals without moments, the electronic permittivity was typically 2% from the measured one, and at worst 35% too low."}, "notes": ["The indices and the reflectance, at normal incidence, hold well below the gap and above the vibrations, and the polarisability is by Clausius and Mossotti's relation. A single permittivity is a mean over directions, and the single index and the reflectance follow from the mean electronic permittivity. The principal indices are listed lowest first, and the birefringence is their spread.", "Tensors have x along a and y in the plane of a and b, and a Born tensor is that of the atom at its site's listed position, with a row for each direction of the field.", "The structure's stability wasn't tested in HSE06.", "The values leave out spin–orbit coupling.", "The remaining notes are on the crystal's structure and ground state.", "The gap in r²SCAN is typically 20 to 30% too narrow, by our tests.", "With spin–orbit coupling a gap in r²SCAN is usually too narrow, so it needn't be nearer the real one than the gap without."], "caution": "Some of these results are doubtful; see the notes after them.", "values": {"electronic_permittivity": 9.73, "refractive_index": 3.12, "principal_refractive_indices": [2.831, 3.254, 3.254], "birefringence": 0.423, "reflectance_below_the_gap": 0.265, "electronic_polarisability_Å3_per_formula_unit": 10.9, "electronic_permittivity_tensor": [[10.6, 0, 0], [0, 10.6, 0], [0, 0, 8.02]], "born_charges_e": [{"site": "Y", "mean": 4.12, "tensor": [[4.4, 0.78, 0], [-0.78, 4.4, 0], [0, 0, 3.56]]}, {"site": "W", "mean": 8.34, "tensor": [[9.73, 1.41, 0], [-1.41, 9.73, 0], [0, 0, 5.58]]}, {"site": "N", "mean": -4.15, "tensor": [[-2.92, 0.47, 0.29], [0.82, -6.5, -1.66], [0.38, -1.58, -3.05]]}]}, "structure": {"cell": {"a": 5.544, "c": 13.78}, "sites": [["Y", "6a", 0, 0, 0], ["W", "6a", 0, 0, 0.2412], ["N", "18b", 0.0857, 0.3364, 0.3018]], "relaxed_in": "r²SCAN", "starting_structure": "a calculated one from the Materials Project"}, "ground_state": {"method": "r²SCAN", "program": "dft", "energy_above_hull_meV_per_atom": 46, "magnetic_order": "none"}, "notes_on_the_results": {"notes": ["Those differ slightly, which adds to the error of any difference between the runs, and can by itself fail a check.", "The field's first k-mesh was too coarse, so HSE06's response is from a finer one.", "The remaining notes are on the crystal's structure and ground state.", "The crystal lies 46 meV per atom above another structure of this formula, one from our own calculations in space group Pnma."]}, "run_times": {"this_property": ["HSE06 single point (10 atoms, 50 k-points): 19 s on 16 vCPUs (Intel Xeon).", "HSE06 DFPT permittivity and Born charges with their ground state (10 atoms, 50 k-points): 3.6 min on 16 vCPUs (Intel Xeon).", "HSE06 DFPT permittivity and Born charges with their ground state (10 atoms, 5×5×5 k-mesh, further k-points of its own for the field's response): 2.3 min on 16 vCPUs (Intel Xeon).", "Together these used 1.7 vCPU-hours."]}}